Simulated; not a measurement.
{"material": "amorphous Hf₀.₅Sr₀.₅O₁.₂₉N₀.₁₄ on GaN", "family": "amorphous insulators on GaN and silicon carbide", "design": {"channel": "GaN", "host": "Hf", "guest": "Sr", "share": 0.5, "nitrogen": 0.1}, "what": "one cell of amorphous Hf₀.₅Sr₀.₅O₁.₂₉N₀.₁₄", "formula": "Hf21Sr21N6O54", "method": "Quenched from the melt with the learned potential PET-MAD, which also gave the vibrations, and relaxed with its cell in r²SCAN (our DFT code). The gap with vibrations is from one snapshot, so its difference from the gap at rest is noisy. A gap is at Γ. It passes over one filled level for every 20 anions, and up to as many empty ones that are spread over fewer than ten atoms. The optical permittivity is from r²SCAN in VASP.", "check_against_measurements": {"summary": "Barriers for holes were compared with 18 photoemission values from three groups, mostly of simple oxides on GaN. A change of insulator within one group's values was 0.63 eV off, against 1.03 eV for predicting no change, but among the metal oxides alone it was hardly better than predicting no change. Barriers for electrons failed the same check (1.6 eV off, no better than no change), and oxynitrides, the interface's own dipole and the other properties are unchecked.", "properties": {"barrier for holes": {"bar": "missed, with an error in a change of 0.63 eV, where 0.5 was allowed and predicting no change gives 1.03", "least_change_taken_as_resolved": "0.65 eV"}}, "failed": {"barrier for electrons": "an error in a change of 1.63 eV, against a bar of 0.50 and 1.60 for predicting no change"}}, "known_limit": "Against 12 measured cases on GaN and SiC, ten of this method's conduction edges were within about 0.8 eV, as often high as low. MgO's was about 3 eV too low, and that of an oxide of Al and Ti 1.5 eV too high. So a change in the barrier for electrons between insulators was no better than predicting none.", "caveats": ["By our own rule, a cell is partly crystallised if its cations' strongest Bragg peak is over half a perfect crystal's. Glassy ones have 0.15 to 0.4 of it, and some lie between.", "The hybrid's gaps of these glasses can miss those of real films by about 2 eV either way. Silica's is 9.9 eV against a measured 8.9 (Afanas'ev and Stesmans, 2000), and MgO's barriers on GaN are 2.3 eV for holes and 0.1 for electrons, against a measured 1.2 and 2.8 (Supardan and colleagues, 2019)."], "quench_ps": 13.8, "partly_crystallised": false, "density_g_cm3": 6.311, "optical_permittivity_zz": 3.645, "gap_ev": {"r2scan": 3.047, "hse06": 3.859, "dielectric_dependent_pbe0": 4.771, "dielectric_dependent_pbe0_with_vibrations": 4.622}, "cations": {"Hf": {"anions_around": 5.238, "median_bond_angstrom": 2.053}, "Sr": {"anions_around": 5.857, "median_bond_angstrom": 2.553}}, "largest_force_left_ev_angstrom": 0.074, "structure_from_learned_potential": {"lattice_angstrom": [[11.975, 0.0, 0.0], [0.0, 11.975, 0.0], [0.0, 0.0, 11.975]], "sites_fractional": [["O", 0.7453, 0.7032, 0.0725], ["Hf", 0.7985, 0.2806, 0.5358], ["Hf", 0.2491, 0.5365, 0.7062], ["Hf", 0.307, 0.8234, 0.3505], ["O", 0.5803, 0.5009, 0.2442], ["O", 0.0844, 0.5496, 0.6599], ["Sr", 0.0353, 0.3162, 0.3248], ["Hf", 0.6552, 0.0584, 0.5815], ["Hf", 0.9792, 0.213, 0.9597], ["Sr", 0.5732, 0.3526, 0.3898], ["O", 0.8637, 0.6998, 0.6978], ["O", 0.4438, 0.4937, 0.4617], ["Hf", 0.1152, 0.0581, 0.4677], ["Sr", 0.1613, 0.996, 0.873], ["O", 0.0682, 0.7525, 0.5725], ["O", 0.8658, 0.3284, 0.9216], ["O", 0.657, 0.3577, 0.5805], ["O", 0.1374, 0.1426, 0.3294], ["Hf", 0.4481, 0.6402, 0.558], ["O", 0.7648, 0.158, 0.674], ["Sr", 0.3706, 0.9868, 0.6025], ["Hf", 0.7881, 0.8081, 0.2064], ["O", 0.5294, 0.6611, 0.0723], ["O", 0.0241, 0.65, 0.8997], ["N", 0.0365, 0.275, 0.1006], ["Sr", 0.6764, 0.8022, 0.7236], ["O", 0.5276, 0.7439, 0.8551], ["Sr", 0.6113, 0.8066, 0.4185], ["O", 0.773, 0.6875, 0.3211], ["Hf", 0.0264, 0.7228, 0.728], ["N", 0.0969, 0.2414, 0.8386], ["O", 0.7706, 0.9168, 0.34], ["Sr", 0.9399, 0.0603, 0.6901], ["N", 0.7112, 0.1467, 0.4438], ["O", 0.6202, 0.4301, 0.9977], ["O", 0.4796, 0.9393, 0.9956], ["O", 0.2651, 0.3688, 0.644], ["Hf", 0.3396, 0.8743, 0.0845], ["O", 0.9413, 0.8406, 0.1548], ["Sr", 0.7805, 0.2826, 0.1919], ["N", 0.307, 0.7467, 0.9662], ["Sr", 0.0902, 0.6986, 0.2017], ["Sr", 0.9917, 0.4243, 0.7836], ["O", 0.9492, 0.1644, 0.4974], ["Sr", 0.7005, 0.2981, 0.8026], ["O", 0.7625, 0.9343, 0.5841], ["Hf", 0.3066, 0.4028, 0.48], ["O", 0.5565, 0.1972, 0.9258], ["O", 0.7167, 0.8691, 0.9049], ["Hf", 0.6046, 0.8083, 0.0053], ["O", 0.3698, 0.2775, 0.4001], ["N", 0.1649, 0.0982, 0.6278], ["Sr", 0.8896, 0.7946, 0.4917], ["O", 0.4043, 0.4226, 0.0695], ["O", 0.1725, 0.7179, 0.3779], ["O", 0.9897, 0.9566, 0.4335], ["O", 0.2121, 0.9698, 0.0693], ["O", 0.5368, 0.9858, 0.4809], ["O", 0.8791, 0.1238, 0.2509], ["Hf", 0.1874, 0.6309, 0.9419], ["O", 0.6124, 0.67, 0.5664], ["O", 0.413, 0.5814, 0.7202], ["O", 0.2137, 0.6949, 0.7675], ["O", 0.9709, 0.0462, 0.9657], ["O", 0.9376, 0.5971, 0.4624], ["Hf", 0.217, 0.2223, 0.7243], ["Sr", 0.039, 0.037, 0.1657], ["Hf", 0.8514, 0.06, 0.3944], ["Sr", 0.9038, 0.8435, 0.9494], ["O", 0.2855, 0.7572, 0.1973], ["O", 0.4072, 0.7899, 0.6322], ["Hf", 0.4675, 0.0648, 0.8678], ["Sr", 0.5927, 0.039, 0.2772], ["O", 0.8027, 0.4839, 0.1632], ["Hf", 0.1062, 0.6087, 0.4877], ["O", 0.37, 0.1955, 0.0798], ["Hf", 0.8562, 0.5319, 0.3227], ["O", 0.5841, 0.2325, 0.1998], ["O", 0.3386, 0.1588, 0.8148], ["Hf", 0.6562, 0.5483, 0.1115], ["Sr", 0.9694, 0.4777, 0.0608], ["O", 0.1636, 0.4496, 0.4151], ["Hf", 0.5045, 0.2873, 0.0647], ["N", 0.8201, 0.3835, 0.3927], ["O", 0.3965, 0.9348, 0.2445], ["O", 0.547, 0.0414, 0.7248], ["O", 0.6465, 0.8835, 0.1556], ["O", 0.1652, 0.5509, 0.0818], ["O", 0.8652, 0.3748, 0.6591], ["Sr", 0.3935, 0.5733, 0.2112], ["O", 0.348, 0.938, 0.807], ["O", 0.2731, 0.5867, 0.5468], ["O", 0.0194, 0.8789, 0.7822], ["Sr", 0.2298, 0.3351, 0.02], ["Sr", 0.4643, 0.5432, 0.9162], ["Hf", 0.3726, 0.7762, 0.8007], ["O", 0.4276, 0.7268, 0.4045], ["O", 0.0015, 0.5252, 0.253], ["Sr", 0.7727, 0.5391, 0.5902], ["O", 0.2415, 0.4872, 0.869], ["O", 0.25, 0.9594, 0.4336], ["Sr", 0.3239, 0.1316, 0.2653]]}, "structure_after_r2scan": {"lattice_angstrom": [[12.173, -0.019, 0.014], [-0.019, 11.657, -0.081], [0.014, -0.081, 12.12]], "sites_fractional": [["O", 0.7454, 0.7057, 0.0698], ["Hf", 0.8006, 0.277, 0.5347], ["Hf", 0.2485, 0.5361, 0.7057], ["Hf", 0.3132, 0.8228, 0.3489], ["O", 0.5845, 0.5019, 0.2498], ["O", 0.0863, 0.5482, 0.658], ["Sr", 0.0334, 0.3165, 0.3156], ["Hf", 0.6527, 0.0541, 0.582], ["Hf", 0.9778, 0.2106, 0.9583], ["Sr", 0.5742, 0.3507, 0.3956], ["O", 0.8687, 0.6959, 0.6957], ["O", 0.4389, 0.4911, 0.457], ["Hf", 0.1155, 0.0569, 0.4639], ["Sr", 0.1667, 0.99, 0.8803], ["O", 0.0694, 0.7575, 0.5725], ["O", 0.8606, 0.3232, 0.9234], ["O", 0.6596, 0.3522, 0.5833], ["O", 0.1375, 0.143, 0.3284], ["Hf", 0.4469, 0.6386, 0.5597], ["O", 0.7705, 0.1478, 0.6703], ["Sr", 0.3702, 0.9913, 0.6005], ["Hf", 0.7897, 0.811, 0.2038], ["O", 0.5298, 0.6721, 0.0823], ["O", 0.0231, 0.6496, 0.8928], ["N", 0.0424, 0.2776, 0.0925], ["Sr", 0.6781, 0.7873, 0.7279], ["O", 0.5277, 0.7433, 0.859], ["Sr", 0.6175, 0.8052, 0.4287], ["O", 0.7709, 0.6879, 0.3182], ["Hf", 0.0284, 0.7253, 0.7263], ["N", 0.0851, 0.2361, 0.8284], ["O", 0.7721, 0.9179, 0.3387], ["Sr", 0.956, 0.0789, 0.6964], ["N", 0.7154, 0.1416, 0.444], ["O", 0.6139, 0.4339, 0.0061], ["O", 0.479, 0.9425, 0.9953], ["O", 0.2673, 0.3661, 0.6422], ["Hf", 0.344, 0.8679, 0.0858], ["O", 0.9417, 0.8371, 0.1543], ["Sr", 0.7716, 0.2821, 0.187], ["N", 0.3085, 0.7448, 0.9624], ["Sr", 0.0938, 0.6977, 0.2067], ["Sr", 0.9848, 0.4298, 0.7851], ["O", 0.9507, 0.1645, 0.4968], ["Sr", 0.6982, 0.289, 0.7976], ["O", 0.7358, 0.9111, 0.5791], ["Hf", 0.304, 0.3981, 0.479], ["O", 0.5499, 0.2048, 0.9275], ["O", 0.7168, 0.8715, 0.9021], ["Hf", 0.6068, 0.8169, 0.0053], ["O", 0.3695, 0.2693, 0.4023], ["N", 0.1669, 0.1001, 0.6234], ["Sr", 0.8909, 0.797, 0.4941], ["O", 0.4, 0.4273, 0.0788], ["O", 0.1806, 0.7154, 0.3799], ["O", 0.9914, 0.9545, 0.4219], ["O", 0.2161, 0.9634, 0.0766], ["O", 0.5328, 0.9907, 0.4804], ["O", 0.8848, 0.1329, 0.2491], ["Hf", 0.1839, 0.6312, 0.9384], ["O", 0.6094, 0.6586, 0.5688], ["O", 0.4093, 0.5849, 0.7237], ["O", 0.2124, 0.6994, 0.7673], ["O", 0.9765, 0.0407, 0.9724], ["O", 0.9445, 0.601, 0.4547], ["Hf", 0.2142, 0.2236, 0.7258], ["Sr", 0.0413, 0.0354, 0.1654], ["Hf", 0.8556, 0.0627, 0.3876], ["Sr", 0.9012, 0.8438, 0.9479], ["O", 0.2899, 0.7507, 0.1982], ["O", 0.4122, 0.7927, 0.6334], ["Hf", 0.4622, 0.07, 0.8667], ["Sr", 0.5901, 0.0384, 0.2825], ["O", 0.7999, 0.4847, 0.1631], ["Hf", 0.1096, 0.6097, 0.489], ["O", 0.3685, 0.1945, 0.0798], ["Hf", 0.8569, 0.5331, 0.3202], ["O", 0.5792, 0.2322, 0.2017], ["O", 0.3293, 0.1639, 0.8241], ["Hf", 0.6548, 0.5538, 0.1171], ["Sr", 0.9634, 0.4808, 0.0581], ["O", 0.1641, 0.4465, 0.4138], ["Hf", 0.5006, 0.2895, 0.0693], ["N", 0.8179, 0.385, 0.3942], ["O", 0.4025, 0.9323, 0.2439], ["O", 0.5419, 0.0584, 0.7234], ["O", 0.6597, 0.8994, 0.1474], ["O", 0.1546, 0.5531, 0.0746], ["O", 0.8636, 0.3732, 0.6611], ["Sr", 0.4015, 0.5704, 0.2294], ["O", 0.3505, 0.9404, 0.8053], ["O", 0.2741, 0.5856, 0.5487], ["O", 0.0189, 0.8847, 0.7827], ["Sr", 0.2303, 0.3359, 0.0189], ["Sr", 0.4596, 0.5485, 0.9267], ["Hf", 0.3756, 0.7736, 0.7992], ["O", 0.431, 0.7279, 0.4089], ["O", 0.9989, 0.5209, 0.248], ["Sr", 0.7754, 0.5367, 0.5835], ["O", 0.2403, 0.4849, 0.8668], ["O", 0.251, 0.9607, 0.4292], ["Sr", 0.3212, 0.1277, 0.2624]]}, "run_times": ["r²SCAN and HSE06 on the channel's crystal in our DFT code (4 atoms): 11 s on 16 vCPUs (Intel Xeon).", "melt, quench and vibrations of the glass with PET-MAD, 6 runs (102 atoms): 2,044 to 2,172 s each on 4 vCPUs (AMD EPYC).", "r²SCAN relaxation of the glass in our DFT code, 6 runs (102 atoms): 205 to 390 s each on 16 vCPUs (AMD EPYC, Intel Xeon).", "levels of the glass in our DFT code, once with HSE06 and twice with dielectric-dependent PBE0, 6 runs (102 atoms): 421 to 715 s each on 16 vCPUs (AMD EPYC).", "melt and quench of the insulator on the channel with PET-MAD, 10 runs (283 atoms): 630 to 1,562 s each on 16 vCPUs (AMD EPYC).", "r²SCAN relaxation of the stack in our DFT code, 10 runs (373 atoms): 557 to 1,647 s each on 16 vCPUs (Intel Xeon)."]}